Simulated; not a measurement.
{"formula": "CdBeTe2", "space_group": "I-42d", "property": "piezoelectric response", "method": {"name": "r²SCAN+rVV10, from the Berry phases and stresses of strained cells, the Born charges and the vibrations at Γ, at 0 K, with the response to a field in r²SCAN", "program": "dft", "known_error": "In our tests of r²SCAN on three crystals like wurtzite, d₃₃ was 2 to 20% from the measured one, and a soft crystal's coefficients, or those whose electrons' and atoms' parts largely cancel, can be much further off."}, "notes": ["The coefficients are the independent ones of one domain, in Voigt's notation, with x along a and y in the plane of a and b. e is for a held strain, and d for a free crystal.", "The values leave out spin–orbit coupling.", "The remaining notes are on the crystal's structure and ground state.", "The gap in r²SCAN+rVV10 is typically 20 to 30% too narrow, by our tests.", "With spin–orbit coupling a gap in r²SCAN+rVV10 is usually too narrow, so it needn't be nearer the real one than the gap without."], "caution": "Some of these results are doubtful; see the notes after them.", "structure": {"cell": {"a": 6.141, "c": 11.774}, "sites": [["Cd", "4a", 0, 0, 0], ["Be", "4b", 0, 0, 0.5], ["Te", "8d", 0.3002, 0.25, 0.125]], "relaxed_in": "r²SCAN+rVV10", "starting_structure": "a calculated one from the Alexandria database"}, "values": {"largest_longitudinal_e_C_per_m2": 0.03, "largest_longitudinal_d_pC_per_N": 0.4, "largest_shear_d_pC_per_N": 1.4, "size_of_hydrostatic_d_pC_per_N": 0.0, "largest_longitudinal_g_mV_m_per_N": 4.6, "largest_thickness_coupling_k2_percent": 0.0, "largest_shear_thickness_coupling_k2_percent": 0.1, "largest_clamped_film_e31f_C_per_m2": 0.05, "largest_harvesting_figure_GPa": 0.0, "e_C_per_m2": {"e14": 0.05, "e36": -0.02}, "d_pC_per_N": {"d14": 1.4, "d36": -0.7}, "elastic_constants_GPa": {"C11": 76.2, "C12": 40.9, "C13": 40.0, "C33": 66.2, "C44": 31.8, "C66": 32.4}}, "ground_state": {"method": "r²SCAN+rVV10", "program": "dft", "energy_above_hull_meV_per_atom": 18, "magnetic_order": "none"}, "notes_on_the_results": {"notes": ["The longitudinal e is largest in size along (x, y, z) = (0.58, 0.58, 0.58), at +0.03 C/m². Of that, −0.66 comes from the electrons with the atoms held, and +0.69 from the atoms' shifts.", "A plate's most nearly longitudinal thickness vibration has a coupling k² of under 0.1%, however the plate is cut. A shear thickness vibration's k² is up to 0.1%, with the normal along the lattice's [110]. Its motion is along (x, y, z) = (0.00, 0.00, 1.00), with an e of 0.05 C/m² in size and a stiffness at zero field of 31.8 GPa. The static permittivity along that normal is 10.0.", "In a film that its substrate holds in the plane, the transverse coefficient e₃₁,f, which is the charge on its faces for a stretch in the plane, is up to 0.05 C/m² in size, with the film's normal along (x, y, z) = (0.47, 0.47, 0.75). The harvesting figure e₃₁,f²/ε is under 0.1 GPa.", "In size, the largest longitudinal d is 0.4 pC/N, along (x, y, z) = (0.58, 0.58, 0.58). The largest voltage coefficient g of a plate with electrodes on its faces, which is d over the free crystal's permittivity, both along its normal, is 4.6 mV m/N, along (x, y, z) = (0.57, 0.57, 0.58). The largest shear coefficient of any cut is 1.4 pC/N in size, with the field along a, and the shear in the plane normal to the field. The crystal isn't polar, so an equal pressure on all sides gives no polarisation.", "No total e here reaches 0.1 C/m², and two programs' values can differ by 0.02 C/m², so e and the figures that follow from it are rough."]}, "run_times": {"this_property": ["r²SCAN+rVV10 finite-difference Γ-point phonons with their ground state (8 atoms, 75 k-points): 30 s on 16 vCPUs (AMD EPYC).", "r²SCAN DFPT permittivity and Born charges with their ground state (8 atoms, 75 k-points, 75-point k-mesh for the density and further k-points of its own for the field's response): 21 s on 16 vCPUs (AMD EPYC).", "r²SCAN+rVV10 single point with Berry-phase polarisation, 5 runs (8 atoms, 4×4×4 k-mesh): 36 to 54 s each on 4 vCPUs (AMD EPYC), summing to 3.8 min.", "Together these used 29 vCPU-minutes."]}}